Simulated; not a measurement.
{"formula": "Fe3OF5", "space_group": "Cmmm", "property": "a calculation that gave no result", "of": {"calculation": "magnetocrystalline anisotropy", "settings": {"functional": "r2SCAN", "self-consistent": false}}, "method": {"name": "magnetocrystalline anisotropy, for the crystal as relaxed in r²SCAN+U (U = 2.5 eV on Fe)", "program": "dft"}, "notes": ["The remaining notes are on the crystal's structure and ground state.", "In our tests on five chlorides and bromides, the gap in r²SCAN with a U was up to 1.5 eV too narrow. We have tested no fluoride, whose gap may be several eV too narrow.", "r²SCAN+U can choose the wrong magnetic order, or give one to a crystal that really has none."], "caution": "The crystal's structure or ground state is in some doubt; see the notes after the results.", "structure": {"cell": {"a": 6.766, "b": 19.919, "c": 3.153}, "sites": [["Fe", "2a", 0, 0, 0], ["Fe", "2c", 0.5, 0, 0.5], ["Fe", "4i", 0, 0.3292, 0], ["Fe", "4j", 0, 0.152, 0.5], ["O", "4i", 0, 0.1006, 0], ["F", "4h", 0.2093, 0, 0.5], ["F", "4i", 0, 0.229, 0], ["F", "4i", 0, 0.4288, 0], ["F", "8q", 0.2094, 0.3292, 0.5]], "relaxed_in": "r²SCAN+U (U = 2.5 eV on Fe)", "starting_structure": "a calculated one from the Alexandria database"}, "ground_state": {"method": "r²SCAN+U", "program": "dft", "energy_above_hull_meV_per_atom": 26, "magnetic_order": "antiferromagnetic"}, "notes_on_the_results": {"notes": ["The anisotropy is not settled, since the spins' response to spin–orbit coupling comes out unstable. An unstable response may be the method's fault, or the calculated collinear order may be no minimum.", "The remaining notes are on the crystal's structure and ground state.", "Another structure of this formula, one from the Materials Project in space group C2/m, lies 12 meV per atom below the crystal.", "In rougher runs, whose k-points may differ, another magnetic order lies only 1.9 meV per Fe above the one that is given, and has a gap in r²SCAN+U that is about 0.5 eV narrower.", "In its magnetic order, a distortion shifts atoms by up to 0.04 Å, which is averaged out in the structure that is given."]}, "run_times": {"this_calculation": ["r²SCAN single point with force-theorem magnetic anisotropy, stopped by an error, 3 runs (36 atoms, 32 k-points, spin-polarised): 1.9 to 5.4 min each on 16 vCPUs (AMD EPYC), summing to 12 min."]}}